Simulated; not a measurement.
{"formula": "SrMnIrO6", "space_group": "P312", "property": "Mössbauer parameters", "of": {"nucleus": "193Ir"}, "method": {"name": "r²SCAN", "program": "dft", "known_error": "These runs use the DFT code's usual PAW data, as the ground state did."}, "notes": ["Those differ slightly, which adds to the error of any difference between the runs, and can by itself fail a check.", "The hyperfine field rests on the calculated magnetic order, leaves out its orbital and dipolar parts, which can be as large, and isn't given as a value. It has hardly been tested at this nucleus, and may be several times off.", "Spin–orbit coupling is left out, which can move the gradients at and beside Ir. In our tests it moved some heavy elements' by next to nothing, and Bi's in Bi₂Se₃ by over half.", "The gradients are those of the magnetic state, whose order, uneven filling of the orbitals or slight distortion can give a site a gradient or an asymmetry that the structure's symmetry forbids.", "The gradient at Ir depends on how its open d shell is filled, which spin–orbit coupling, left out here, can change. In our tests on four salts of Fe with nearly degenerate d orbitals, the splittings were mostly 1.6 to 3 times too large.", "The remaining notes are on the crystal's structure and ground state.", "The magnetic orders were compared without spin–orbit coupling, which is strong on Ir, and can change which is lowest.", "r²SCAN+U can choose the wrong magnetic order, or give one to a crystal that really has none."], "caution": "The crystal's structure or ground state is in some doubt; see the notes after the results.", "values": {"sites": {"Ir": {"isomer_shift_mm_per_s": 0.81, "quadrupole_splitting_mm_per_s": 1.48, "Vzz_1e21_V_per_m2": 9.61, "asymmetry": 0, "Vzz_axis": "along c", "contact_hyperfine_field_T": null}}}, "structure": {"cell": {"a": 5.08, "c": 5.366}, "sites": [["Sr", "1a", 0, 0, 0], ["Mn", "1d", "1/3", "2/3", 0.5], ["Ir", "1f", "2/3", "1/3", 0.5], ["O", "6l", 0.0045, 0.379, 0.6961]], "relaxed_in": "r²SCAN+U (U = 1.7 eV on Mn)", "starting_structure": "a calculated one from the Alexandria database"}, "ground_state": {"method": "r²SCAN+U", "program": "dft", "energy_above_hull_meV_per_atom": 0, "magnetic_order": "antiferromagnetic"}, "notes_on_the_results": {"notes": ["The parameters are for atoms at rest. Velocities are for the γ ray of 73 keV. They are calculated without the U, on the structure and in the magnetic order that r²SCAN+U gave. The splitting has the sign of eQVzz, for the ground level's tabulated quadrupole moment Q of +751 mb (Stone, IAEA, INDC(NDS)-0833, 2021).", "At Ir the calculation gives a contact hyperfine field of size 112.7 T.", "By Löwdin's projections in the DFT code, Ir's d orbitals hold 6.56 electrons, and dxy + dx²−y² − (dxz + dyz)/2 − dz² is +0.02, with z along the axis of Vzz. These counts move charge from anions to cations, so they compare only between sites with like neighbours, and to about 0.03 electron. A positive imbalance makes Vzz more positive, but uneven p orbitals, which aren't counted, often outweigh it.", "The isomer shift is against Ir metal, from the density at the nucleus by a straight line that is fitted to the measured shifts of 7 sites. So few sites make the known error itself unsure, and five of them are complex ions, which we calculated in salts of our own choice.", "The remaining notes are on the crystal's structure and ground state.", "The crystal has moments on Ir, which has no U, and in our tests on such compounds the gap in r²SCAN+U was typically a third of HSE06's."]}, "run_times": {"this_property": ["r²SCAN single point with electric field gradients (18 atoms, 256 k-points, spin-polarised): 71 s on 4 vCPUs (Intel Xeon).", "r²SCAN single point (18 atoms, 48 k-points, spin-polarised): 13 s on 4 vCPUs (AMD EPYC).", "r²SCAN single point (18 atoms, 256 k-points, spin-polarised): 9 s on 16 vCPUs (AMD EPYC).", "r²SCAN single point (18 atoms, 256 k-points, spin-polarised): 25 s on 16 vCPUs (AMD EPYC).", "Together these used 15 vCPU-minutes."]}}